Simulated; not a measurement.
{"formula": "BaCo2Ge2", "space_group": "I4/mmm", "property": "vacancy", "of": {"defect": "Ge vacancy", "charge": 0}, "method": {"name": "r²SCAN supercell, relaxed in a fixed cell", "program": "dft", "known_error": "In 25 pure metals the vacancy's energy was 0.3 eV from the measured one on average and up to 1.1 eV off; no alloy or metallic compound was checked, and of magnetic compounds only two oxides, whose O vacancies were 0.3 and 0.9 eV too high."}, "notes": ["It is in an antiferromagnetic supercell of 60 atoms that repeats every 11.7 Å.", "In the compound the chemical potential of Ge is at most its element's, and wherever it is lower, the vacancy costs less by as much.", "The remaining notes are on the crystal's structure and ground state.", "r²SCAN puts the magnetic metals Cr, Fe and Co too low in energy beside many of their compounds, so one that has been made can seem unstable, most of all where that element is among its competing phases.", "r²SCAN can give a metal moments that are too large, or that the real one lacks, and can choose the wrong order."], "caution": "The crystal's structure or ground state is in some doubt; see the notes after the results.", "structure": {"cell": {"a": 4.107, "c": 11.963}, "sites": [["Ba", "2a", 0, 0, 0], ["Co", "4d", 0, 0.5, 0.25], ["Ge", "4e", 0, 0, 0.3439]], "relaxed_in": "r²SCAN", "starting_structure": "a calculated one from the Materials Project"}, "values": {"formation_energy_with_its_atom_put_in_its_element_eV": 2.52, "the_same_with_no_atom_moved_eV": 2.91, "element_as": "Ge (space group Fd-3m)", "change_of_net_moment_muB": 0.0}, "ground_state": {"method": "r²SCAN", "program": "dft", "energy_above_hull_meV_per_atom": 53, "magnetic_order": "antiferromagnetic"}, "notes_on_the_results": {"notes": ["Relaxing moves the nearest atoms: 4 Co by between 0.62 Å inwards and 0.06 Å outwards. The distances that shorten by 0.4 Å or more, to under 3.6 Å, are 2 Co–Co from 2.89 to 2.44 Å and 1 Co–Co from 4.11 to 2.75 Å.", "A learned potential (PET-OMat) gave DFT its first guess. It also pushed the atoms around this vacancy to look for other minima, and the lowest that it reached in that way led DFT to the form that counts. Such a search can miss a still lower one. Also relaxed: the same site from its first guess, 0.13 eV higher (its largest move is Co's 0.24 Å and its shortest new contact is Co–Co at 2.43 Å).", "The remaining notes are on the crystal's structure and ground state.", "In its magnetic order, a distortion strains the crystal by up to 0.6%, which is averaged out in the structure that is given."]}, "run_times": {"this_property": ["The learned potential PET-OMat, relaxations of a supercell with a vacancy (59 atoms, 1 defect position): 46 s on 16 vCPUs (AMD EPYC).", "r²SCAN relaxation in a fixed cell, 3 runs (16 k-points, spin-polarised): from 2.6 min (59 atoms, 5 steps) to 6.0 min (59 atoms, 8 steps) on 16 vCPUs (AMD EPYC), summing to 12 min.", "r²SCAN single point, 4 runs (spin-polarised): from 27 s (10 atoms, 750 k-points) to 17 min (59 atoms, 5×5×5 k-mesh) on 16 vCPUs (AMD EPYC), summing to 27 min.", "r²SCAN single point (10 atoms, 96 k-points, spin-polarised): 22 s on 4 vCPUs (AMD EPYC).", "Together these used 11 vCPU-hours.", "Its runs, timed or not, include those on the perfect crystal, but not any shared ones behind its element's energy."]}}